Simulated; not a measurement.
{"formula": "Cu2ZnSiSe2S2", "space_group": "C2", "property": "electronic permittivity and Born charges", "method": {"name": "HSE06 perturbation theory, with the ions held, on the structure from r²SCAN", "program": "dft", "known_error": "In our tests of HSE06 on 19 crystals without moments, the electronic permittivity was typically 2% from the measured one, and at worst 35% too low."}, "notes": ["Those differ slightly, which adds to the error of any difference between the runs, and can by itself fail a check.", "The indices and the reflectance, at normal incidence, hold well below the gap and above the vibrations, and the polarisability is by Clausius and Mossotti's relation. A single permittivity is a mean over directions, and the single index and the reflectance follow from the mean electronic permittivity. The principal indices are listed lowest first, and the birefringence is their spread.", "Tensors have x along a and y in the plane of a and b, and a Born tensor is that of the atom at its site's listed position, with a row for each direction of the field.", "The structure's stability wasn't tested in HSE06.", "The remaining notes are on the crystal's structure and ground state.", "r²SCAN puts Cu's and Ag's filled d levels too high, so such a compound's gap is typically 0.6 to 1.1 eV too narrow, and can close."], "caution": "Some of these results are doubtful; see the notes after them.", "structure": {"cell": {"a": 12.006, "b": 5.363, "c": 5.373, "beta": 116.04}, "sites": [["Cu", "4c", 0.2502, 0, 0.2811], ["Zn", "2a", 0, 0.4911, 0], ["Si", "2b", 0, 0.0148, 0.5], ["Se", "4c", 0.1277, 0.7682, 0.8631], ["S", "4c", 0.1204, 0.2381, 0.3859]], "relaxed_in": "r²SCAN", "starting_structure": "a calculated one from the Open Quantum Materials Database"}, "values": {"electronic_permittivity": 6.56, "refractive_index": 2.56, "principal_refractive_indices": [2.539, 2.542, 2.604], "birefringence": 0.064, "reflectance_below_the_gap": 0.192, "electronic_polarisability_Å3_per_formula_unit": 24.1, "electronic_permittivity_tensor": [[6.65, 0, 0.16], [0, 6.46, 0], [0.16, 0, 6.58]], "born_charges_e": [{"site": "Cu", "mean": 0.77, "tensor": [[0.77, 0.19, 0.04], [0.06, 0.74, 0.09], [0.03, 0.02, 0.81]]}, {"site": "Zn", "mean": 2.18, "tensor": [[1.81, 0, -0.31], [0, 2.46, 0], [-0.38, 0, 2.28]]}, {"site": "Si", "mean": 2.8, "tensor": [[2.81, 0, -0.06], [0, 2.79, 0], [0.01, 0, 2.81]]}, {"site": "Se", "mean": -1.52, "tensor": [[-1.3, -0.16, -0.04], [-0.16, -1.54, 0.54], [-0.01, 0.59, -1.72]]}, {"site": "S", "mean": -1.75, "tensor": [[-1.78, -0.5, 0.17], [-0.5, -1.83, 0.57], [0.16, 0.5, -1.64]]}]}, "ground_state": {"method": "r²SCAN", "program": "dft", "energy_above_hull_meV_per_atom": 10, "magnetic_order": "none"}, "notes_on_the_results": {"notes": ["The field's first k-mesh was too coarse, so HSE06's response is from a finer one.", "Where the gap without exact exchange is narrow or closed, as it is here, HSE06's electronic permittivity can be far off."]}, "run_times": {"this_property": ["HSE06 single point (8 atoms, 48 k-points): 19 s on 16 vCPUs (AMD EPYC).", "HSE06 DFPT permittivity and Born charges with their ground state (8 atoms, 48 k-points): 13 min on 16 vCPUs (AMD EPYC).", "r²SCAN DFPT permittivity and Born charges with their ground state (8 atoms, 48 k-points): 48 s on 16 vCPUs (AMD EPYC).", "r²SCAN DFPT permittivity and Born charges with their ground state (8 atoms, 128 k-points, further k-points of its own for the field's response): 56 s on 16 vCPUs (AMD EPYC).", "HSE06 DFPT permittivity and Born charges with their ground state (8 atoms, 245 k-points, further k-points of its own for the field's response): 3.6 min on 32 vCPUs (AMD EPYC).", "Together these used 5.8 vCPU-hours."]}}